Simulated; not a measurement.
{"formula": "BiSb", "space_group": "R-3m", "property": "Bader charges", "method": {"name": "r²SCAN+rVV10, with Bader's analysis of the density", "program": "our DFT code", "known_error": "In our tests on over 100 crystals, our DFT code's and VASP's mean charges of an element differed by 0.01 e in the median, and by about 0.3 e at most, in perchlorates, where our DFT code's match a calculation with all the electrons."}, "notes": ["A Bader charge is not an oxidation state: in a salt it's usually smaller, and in an alloy it also counts how the atoms share the space.", "Our own script averages the atoms' charges, and gives any maximum of the density on a bond between two like atoms of a non-metal or metalloid to those atoms.", "Electrons between the atoms, as in an electride, count as an atom's unless the density has a maximum there.", "The values leave out spin–orbit coupling."], "caution": "The crystal's structure or ground state is in some doubt; see the notes after the results.", "values": {"mean_charges_e": {"Bi": 0.08, "Sb": -0.08}, "mean_basin_volumes_Å3": {"Bi": 34.5, "Sb": 32.0}}, "structure": {"cell": {"a": 4.42, "c": 23.574}, "sites": [["Bi", "6c", 0, 0, 0.1128], ["Sb", "6c", 0, 0, 0.3798]], "relaxed_in": "r²SCAN+rVV10", "starting_structure": "a calculated one from the Open Quantum Materials Database"}, "ground_state": {"method": "r²SCAN+rVV10", "program": "our DFT code", "energy_above_hull_meV_per_atom": 19, "magnetic_order": "none"}, "notes_on_the_results": {"notes": ["The remaining notes are on the crystal's structure and ground state.", "The crystal lies 19 meV per atom above another structure of this formula, one from the Materials Project in space group R3m."]}, "run_times": {"this_property": ["Our DFT code, r²SCAN+rVV10 single point with Bader charges (4 atoms, 1,728 k-points): 35 s on 4 vCPUs (Intel Xeon)."]}}